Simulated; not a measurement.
{"material": "β-AlGaO₃/β-Al₁.₅In₀.₅O₃ on β-Al₁.₅In₀.₅O₃(010)", "family": "junctions of β-Ga₂O₃'s alloys", "design": {"substrate": "beta-Al1.5In0.5O3", "face": "010", "first": "beta-AlGaO3", "second": "beta-Al1.5In0.5O3"}, "junction": "β-AlGaO₃/β-Al₁.₅In₀.₅O₃ on β-Al₁.₅In₀.₅O₃(010)", "structure": "β-gallia", "substrate": "β-Al₁.₅In₀.₅O₃", "face": "(010)", "method": {"program": "dft", "version": "0.2.0 for most permittivities and relaxations of superlattices", "settings": "PAW at 520 eV. Each layer is relaxed in r²SCAN as a strained bulk crystal. Its band edges are those of a dielectric-dependent hybrid, which is PBE0 with its share of exact exchange set once to the inverse of the layer's electronic permittivity in r²SCAN. r²SCAN adds the shifts from a finer k-mesh and from spin–orbit coupling. The potentials at the atoms of an r²SCAN superlattice line up the two layers, whose middles are held while the interfaces relax, and the barriers are the mean of its two interfaces'."}, "check_against_measurements": {"summary": "The barrier for electrons was compared with 10 measured junctions of β-(Al,Ga)₂O₃ on β-Ga₂O₃ (Bhuiyan et al., 2020, 2021 and 2023; Wakabayashi et al., 2018), each a valence offset from photoemission plus measured gaps, with up to 52% Al, which was rounded to eighths. Its mean error was 0.07 eV in a value and 0.12 eV in a change between two junctions, but nine of the ten come from one laboratory and are uncertain by 0.15 to 0.2 eV, and four are on (100), which isn't offered here since its calculated value depends by up to 0.2 eV on where the alloy's cell is cut. The barrier for holes, on which the type of alignment rests, failed its check, and the face's effect, alloys with In or more Al, other substrates and the gaps are unchecked.", "properties": {"barrier for electrons": {"bar": "met", "least_change_taken_as_resolved": "0.2 eV"}}, "failed": {"barrier for holes": "an error in a change of 0.133 eV, against a bar of 0.06 and 0.125 for predicting no change"}}, "warnings": "An alloy is one small ordered cell, the interfaces are undoped, and the atoms don't vibrate. Whether a layer could be grown, or would relax its strain, separate or take another structure, is untested.", "definitions": "The barrier for electrons is the second layer's conduction edge less the first's, and that for holes is the first's valence edge less the second's. Of the four methods, the last is the result, and the only one that the check against measurements speaks of. The substrate only sets the lattice in the plane. Strain is positive under tension, against a lattice that in an alloy is interpolated linearly between calculated ones.", "barriers_from_the_first_layer_into_the_second_eV": {"r²SCAN": {"electrons": -0.235, "holes": 0.167}, "HSE06": {"electrons": -0.316, "holes": 0.16}, "dielectric-dependent hybrid": {"electrons": -0.284, "holes": 0.255}, "that hybrid with spin–orbit coupling": {"electrons": -0.284, "holes": 0.255}}, "calculated_alignment": "staggered (type II)", "layers": [{"material": "β-AlGaO₃", "is_an_ordered_model_of_an_alloy": true, "strains_along_the_cell_vectors_in_the_plane_percent": [1.02, 2.09], "principal_strains_in_the_plane_percent": [0.75, 2.75], "strain_along_the_growth_percent": -1.66, "mean_bonds_A": {"Al–O": 1.942, "Ga–O in tetrahedra": 1.852}, "electronic_permittivity_r2scan": 3.36, "share_of_exact_exchange": 0.297, "orbitals_of_the_edges_r2scan": {"valence": {"O 2p": 0.985, "Ga 4p": 0.006}, "conduction": {"O 2s": 0.302, "O 2p": 0.06, "Al 3s": 0.199, "Ga 4s": 0.423, "Ga 4p": 0.014}}, "gap_eV": {"r²SCAN": 3.768, "HSE06": 4.915, "dielectric-dependent hybrid": 6.144, "that hybrid with spin–orbit coupling": 6.144}, "structure_before_relaxing_A": {"symbols": ["O", "O", "O", "O", "O", "O", "O", "O", "O", "O", "O", "O", "Al", "Al", "Al", "Al", "Ga", "Ga", "Ga", "Ga"], "cell": [[5.772, 0.0, 0.0], [-2.766416, 11.967415, 0.0], [0.0, 0.0, 2.943248]], "positions": [[0.178461, 1.974624, 0.0], [2.771046, 2.070363, 0.0], [0.111262, 5.935838, 0.0], [2.894322, 6.031577, 0.0], [0.234538, 9.897053, 0.0], [2.827123, 9.992792, 0.0], [4.27753, 0.04787, 1.471624], [1.617746, 3.913345, 1.471624], [4.210331, 4.009084, 1.471624], [-1.204747, 7.958331, 1.471624], [1.387838, 8.054071, 1.471624], [-1.271946, 11.919546, 1.471624], [3.019011, 4.068921, 0.0], [-0.013426, 7.898494, 0.0], [1.369781, 1.914786, 1.471624], [1.635803, 10.052629, 1.471624], [4.339763, 1.077067, 0.0], [-1.334178, 10.890348, 0.0], [0.04903, 4.90664, 1.471624], [2.956555, 7.060775, 1.471624]]}, "structure_after_relaxing_A": {"symbols": ["O", "O", "O", "O", "O", "O", "O", "O", "O", "O", "O", "O", "Al", "Al", "Al", "Al", "Ga", "Ga", "Ga", "Ga"], "cell": [[5.772, 0.0, 0.0], [-2.766416, 11.967415, 0.0], [0.0, 0.0, 2.924678]], "positions": [[0.219609, 1.947213, -0.0], [2.767901, 2.10406, -0.0], [0.113729, 6.00762, -0.0], [2.891856, 5.959796, -0.0], [0.237683, 9.863355, -0.0], [2.785975, 10.020202, 0.0], [4.275064, -0.023912, 1.462339], [1.620891, 3.879647, 1.462339], [4.169183, 4.036494, 1.462339], [-1.163599, 7.930921, 1.462339], [1.384693, 8.087768, 1.462339], [-1.269479, 11.991327, 1.462339], [2.983996, 4.071575, 0.0], [0.021588, 7.89584, -0.0], [1.404796, 1.912132, 1.462339], [1.600788, 10.055283, 1.462339], [4.358552, 1.081801, -0.0], [-1.352967, 10.885615, 0.0], [0.03024, 4.901907, 1.462339], [2.975344, 7.065508, 1.462339]]}}, {"material": "β-Al₁.₅In₀.₅O₃", "is_an_ordered_model_of_an_alloy": true, "strains_along_the_cell_vectors_in_the_plane_percent": [0.0, 0.0], "principal_strains_in_the_plane_percent": [0.0, 0.0], "strain_along_the_growth_percent": 0.56, "mean_bonds_A": {"In–O": 2.139, "Al–O": 1.97, "Al–O in tetrahedra": 1.774}, "electronic_permittivity_r2scan": 3.22, "share_of_exact_exchange": 0.311, "orbitals_of_the_edges_r2scan": {"valence": {"O 2p": 0.969, "Al 3p": 0.02}, "conduction": {"O 2s": 0.283, "O 2p": 0.092, "In 5s": 0.318, "In 5p": 0.02, "Al 3s": 0.278, "Al 3p": 0.008}}, "gap_eV": {"r²SCAN": 3.7, "HSE06": 4.759, "dielectric-dependent hybrid": 6.114, "that hybrid with spin–orbit coupling": 6.116}, "structure_before_relaxing_A": {"symbols": ["O", "O", "O", "O", "O", "O", "O", "O", "O", "O", "O", "O", "In", "In", "Al", "Al", "Al", "Al", "Al", "Al"], "cell": [[5.772, 0.0, 0.0], [-2.766416, 11.967415, 0.0], [0.0, 0.0, 3.035]], "positions": [[0.178461, 1.974624, 0.0], [2.771046, 2.070363, 0.0], [0.111262, 5.935838, 0.0], [2.894322, 6.031577, 0.0], [0.234538, 9.897053, 0.0], [2.827123, 9.992792, 0.0], [4.27753, 0.04787, 1.5175], [1.617746, 3.913345, 1.5175], [4.210331, 4.009084, 1.5175], [-1.204747, 7.958331, 1.5175], [1.387838, 8.054071, 1.5175], [-1.271946, 11.919546, 1.5175], [3.019011, 4.068921, 0.0], [-0.013426, 7.898494, 0.0], [1.369781, 1.914786, 1.5175], [1.635803, 10.052629, 1.5175], [4.339763, 1.077067, 0.0], [-1.334178, 10.890348, 0.0], [0.04903, 4.90664, 1.5175], [2.956555, 7.060775, 1.5175]]}, "structure_after_relaxing_A": {"symbols": ["O", "O", "O", "O", "O", "O", "O", "O", "O", "O", "O", "O", "In", "In", "Al", "Al", "Al", "Al", "Al", "Al"], "cell": [[5.772, 0.0, 0.0], [-2.766416, 11.967415, 0.0], [0.0, 0.0, 3.051883]], "positions": [[0.159606, 1.759618, -0.0], [2.727518, 1.870152, -0.0], [0.150698, 5.735841, -0.0], [2.854886, 6.231575, 0.0], [0.278066, 10.097264, 0.0], [2.845978, 10.207798, 0.0], [4.290903, 0.097648, 1.525941], [1.429973, 3.713612, 1.525941], [4.318929, 3.988899, 1.525941], [-1.313345, 7.978516, 1.525941], [1.575611, 8.253804, 1.525941], [-1.285319, 11.869767, 1.525941], [2.931809, 4.047219, -0.0], [0.073775, 7.920197, 0.0], [1.31005, 1.743768, 1.525941], [1.695534, 10.223647, 1.525941], [4.320123, 1.000741, -0.0], [-1.314539, 10.966674, 0.0], [0.049051, 4.825105, 1.525941], [2.956533, 7.142311, 1.525941]]}}], "superlattice": {"thicknesses_A": {"β-Al₁.₅In₀.₅O₃": 10.7, "β-AlGaO₃": 10.2}, "atoms_held": [2, 5, 9, 12, 16, 19, 22, 25, 29, 32, 36, 39, 44, 47, 50, 53, 58, 61, 64, 67, 71, 74, 78, 81, 85, 88, 93, 96, 100, 103, 107, 110, 113, 116, 121, 124, 127, 130, 135, 138], "structure_before_relaxing_A": {"symbols": ["O", "O", "O", "O", "O", "O", "O", "O", "O", "O", "O", "O", "O", "O", "O", "O", "O", "O", "O", "O", "O", "O", "O", "O", "O", "O", "O", "O", "O", "O", "O", "O", "O", "O", "O", "O", "O", "O", "O", "O", "O", "O", "In", "In", "In", "In", "In", "In", "In", "Al", "Al", "Al", "Al", "Al", "Al", "Al", "Al", "Al", "Al", "Al", "Al", "Al", "Al", "Al", "Al", "Al", "Al", "Al", "Al", "Al", "O", "O", "O", "O", "O", "O", "O", "O", "O", "O", "O", "O", "O", "O", "O", "O", "O", "O", "O", "O", "O", "O", "O", "O", "O", "O", "O", "O", "O", "O", "O", "O", "O", "O", "O", "O", "O", "O", "O", "O", "O", "O", "Al", "Al", "Al", "Al", "Al", "Al", "Al", "Al", "Al", "Al", "Al", "Al", "Al", "Al", "Ga", "Ga", "Ga", "Ga", "Ga", "Ga", "Ga", "Ga", "Ga", "Ga", "Ga", "Ga", "Ga", "Ga"], "cell": [[5.772, 0.0, 0.0], [-2.766416, 11.967415, 0.0], [0.0, 0.0, 20.917964]], "positions": [[0.159606, 1.759618, 0.0], [0.159606, 1.759618, 3.051883], [0.159606, 1.759618, 6.103766], [0.159606, 1.759618, 9.155649], [2.727518, 1.870152, 3.051883], [2.727518, 1.870152, 6.103766], [2.727518, 1.870152, 9.155649], [0.150698, 5.735841, 0.0], [0.150698, 5.735841, 3.051883], [0.150698, 5.735841, 6.103766], [0.150698, 5.735841, 9.155649], [2.854886, 6.231575, 3.051883], [2.854886, 6.231575, 6.103766], [2.854886, 6.231575, 9.155649], [0.278066, 10.097264, 0.0], [0.278066, 10.097264, 3.051883], [0.278066, 10.097264, 6.103766], [0.278066, 10.097264, 9.155649], [2.845978, 10.207798, 3.051883], [2.845978, 10.207798, 6.103766], [2.845978, 10.207798, 9.155649], [4.290903, 0.097648, 1.525941], [4.290903, 0.097648, 4.577824], [4.290903, 0.097648, 7.629707], [1.429973, 3.713612, 1.525941], [1.429973, 3.713612, 4.577824], [1.429973, 3.713612, 7.629707], [1.429973, 3.713612, 10.68159], [4.318929, 3.988899, 1.525941], [4.318929, 3.988899, 4.577824], [4.318929, 3.988899, 7.629707], [-1.313345, 7.978516, 1.525941], [-1.313345, 7.978516, 4.577824], [-1.313345, 7.978516, 7.629707], [-1.313345, 7.978516, 10.68159], [1.575611, 8.253804, 1.525941], [1.575611, 8.253804, 4.577824], [1.575611, 8.253804, 7.629707], [-1.285319, 11.869767, 1.525941], [-1.285319, 11.869767, 4.577824], [-1.285319, 11.869767, 7.629707], [-1.285319, 11.869767, 10.68159], [2.931809, 4.047219, 0.0], [2.931809, 4.047219, 3.051883], [2.931809, 4.047219, 6.103766], [2.931809, 4.047219, 9.155649], [0.073775, 7.920197, 3.051883], [0.073775, 7.920197, 6.103766], [0.073775, 7.920197, 9.155649], [1.31005, 1.743768, 1.525941], [1.31005, 1.743768, 4.577824], [1.31005, 1.743768, 7.629707], [1.695534, 10.223647, 1.525941], [1.695534, 10.223647, 4.577824], [1.695534, 10.223647, 7.629707], [1.695534, 10.223647, 10.68159], [4.320123, 1.000741, 0.0], [4.320123, 1.000741, 3.051883], [4.320123, 1.000741, 6.103766], [4.320123, 1.000741, 9.155649], [-1.314539, 10.966674, 3.051883], [-1.314539, 10.966674, 6.103766], [-1.314539, 10.966674, 9.155649], [0.049051, 4.825105, 1.525941], [0.049051, 4.825105, 4.577824], [0.049051, 4.825105, 7.629707], [2.956533, 7.142311, 1.525941], [2.956533, 7.142311, 4.577824], [2.956533, 7.142311, 7.629707], [2.956533, 7.142311, 10.68159], [0.219609, 1.947213, 12.14393], [0.219609, 1.947213, 15.068608], [0.219609, 1.947213, 17.993286], [2.767901, 2.10406, 12.14393], [2.767901, 2.10406, 15.068608], [2.767901, 2.10406, 17.993286], [2.767901, 2.10406, 0.0], [0.113729, 6.00762, 12.14393], [0.113729, 6.00762, 15.068608], [0.113729, 6.00762, 17.993286], [2.891856, 5.959796, 12.14393], [2.891856, 5.959796, 15.068608], [2.891856, 5.959796, 17.993286], [2.891856, 5.959796, 0.0], [0.237683, 9.863355, 12.14393], [0.237683, 9.863355, 15.068608], [0.237683, 9.863355, 17.993286], [2.785975, 10.020202, 12.14393], [2.785975, 10.020202, 15.068608], [2.785975, 10.020202, 17.993286], [2.785975, 10.020202, 0.0], [1.508648, 11.943503, 10.681591], [1.508648, 11.943503, 13.606268], [1.508648, 11.943503, 16.530947], [1.508648, 11.943503, 19.455624], [1.620891, 3.879647, 13.606268], [1.620891, 3.879647, 16.530947], [1.620891, 3.879647, 19.455624], [4.169183, 4.036494, 10.681591], [4.169183, 4.036494, 13.606268], [4.169183, 4.036494, 16.530947], [4.169183, 4.036494, 19.455624], [-1.163599, 7.930921, 13.606268], [-1.163599, 7.930921, 16.530947], [-1.163599, 7.930921, 19.455624], [1.384693, 8.087768, 10.681591], [1.384693, 8.087768, 13.606268], [1.384693, 8.087768, 16.530947], [1.384693, 8.087768, 19.455624], [1.496937, 0.023912, 13.606268], [1.496937, 0.023912, 16.530947], [1.496937, 0.023912, 19.455624], [2.983996, 4.071575, 12.14393], [2.983996, 4.071575, 15.068608], [2.983996, 4.071575, 17.993286], [0.021588, 7.89584, 12.14393], [0.021588, 7.89584, 15.068608], [0.021588, 7.89584, 17.993286], [0.021588, 7.89584, 0.0], [1.404796, 1.912132, 10.681591], [1.404796, 1.912132, 13.606268], [1.404796, 1.912132, 16.530947], [1.404796, 1.912132, 19.455624], [1.600788, 10.055283, 13.606268], [1.600788, 10.055283, 16.530947], [1.600788, 10.055283, 19.455624], [4.358552, 1.081801, 12.14393], [4.358552, 1.081801, 15.068608], [4.358552, 1.081801, 17.993286], [-1.352967, 10.885615, 12.14393], [-1.352967, 10.885615, 15.068608], [-1.352967, 10.885615, 17.993286], [-1.352967, 10.885615, 0.0], [0.03024, 4.901907, 10.681591], [0.03024, 4.901907, 13.606268], [0.03024, 4.901907, 16.530947], [0.03024, 4.901907, 19.455624], [2.975344, 7.065508, 13.606268], [2.975344, 7.065508, 16.530947], [2.975344, 7.065508, 19.455624]]}, "structure_after_relaxing_A": {"symbols": ["O", "O", "O", "O", "O", "O", "O", "O", "O", "O", "O", "O", "O", "O", "O", "O", "O", "O", "O", "O", "O", "O", "O", "O", "O", "O", "O", "O", "O", "O", "O", "O", "O", "O", "O", "O", "O", "O", "O", "O", "O", "O", "In", "In", "In", "In", "In", "In", "In", "Al", "Al", "Al", "Al", "Al", "Al", "Al", "Al", "Al", "Al", "Al", "Al", "Al", "Al", "Al", "Al", "Al", "Al", "Al", "Al", "Al", "O", "O", "O", "O", "O", "O", "O", "O", "O", "O", "O", "O", "O", "O", "O", "O", "O", "O", "O", "O", "O", "O", "O", "O", "O", "O", "O", "O", "O", "O", "O", "O", "O", "O", "O", "O", "O", "O", "O", "O", "O", "O", "Al", "Al", "Al", "Al", "Al", "Al", "Al", "Al", "Al", "Al", "Al", "Al", "Al", "Al", "Ga", "Ga", "Ga", "Ga", "Ga", "Ga", "Ga", "Ga", "Ga", "Ga", "Ga", "Ga", "Ga", "Ga"], "cell": [[5.772, 0.0, 0.0], [-2.766416, 11.967415, 0.0], [0.0, 0.0, 20.917964]], "positions": [[0.146934, 1.816397, 0.047649], [0.148743, 1.77482, 3.067575], [0.159606, 1.759618, 6.103766], [0.157205, 1.824208, 9.14171], [2.729086, 1.89502, 3.053664], [2.727518, 1.870152, 6.103766], [2.741431, 1.906873, 9.152073], [0.150954, 5.969673, 0.110124], [0.178091, 5.759646, 3.088089], [0.150698, 5.735841, 6.103766], [0.132425, 5.746757, 9.080355], [2.910912, 6.281006, 3.035248], [2.854886, 6.231575, 6.103766], [2.89718, 6.263666, 9.140097], [0.247907, 9.897317, 0.032281], [0.268644, 10.077552, 3.046886], [0.278066, 10.097264, 6.103766], [0.260954, 10.057377, 9.163227], [2.844437, 10.15234, 3.051815], [2.845978, 10.207798, 6.103766], [2.84915, 10.14144, 9.141412], [4.279685, 0.055808, 1.555913], [4.290903, 0.097648, 4.577824], [4.294978, 0.085122, 7.625034], [1.449868, 3.764244, 1.518173], [1.429973, 3.713612, 4.577824], [1.454153, 3.719793, 7.641861], [1.558257, 3.795021, 10.784926], [4.382669, 4.008503, 1.531493], [4.318929, 3.988899, 4.577824], [4.319713, 3.960832, 7.640237], [-1.218814, 7.976138, 1.342524], [-1.313345, 7.978516, 4.577824], [-1.319147, 8.012862, 7.635803], [-1.269933, 7.923198, 10.864892], [1.492751, 8.186524, 1.428493], [1.575611, 8.253804, 4.577824], [1.549875, 8.248191, 7.64344], [-1.294304, 11.904488, 1.597131], [-1.285319, 11.869767, 4.577824], [-1.28864, 11.879103, 7.624919], [-1.277974, 11.928377, 10.591846], [3.010925, 4.065241, -0.013554], [2.949912, 4.086388, 3.033424], [2.931809, 4.047219, 6.103766], [2.973273, 4.098669, 9.203053], [0.047849, 7.905547, 3.006127], [0.073775, 7.920197, 6.103766], [0.018432, 7.886532, 9.213937], [1.310587, 1.789561, 1.560223], [1.31005, 1.743768, 4.577824], [1.322115, 1.767099, 7.62132], [1.639791, 10.155849, 1.555061], [1.695534, 10.223647, 4.577824], [1.688278, 10.196457, 7.61733], [1.642635, 10.136989, 10.626908], [4.325858, 1.001659, 0.065877], [4.312331, 1.009003, 3.058925], [4.320123, 1.000741, 6.103766], [4.33005, 1.021519, 9.124198], [-1.328424, 10.947056, 3.073727], [-1.314539, 10.966674, 6.103766], [-1.326467, 10.946839, 9.123973], [0.085503, 4.908032, 1.537717], [0.049051, 4.825105, 4.577824], [0.052341, 4.798603, 7.601341], [2.988853, 7.206431, 1.512183], [2.956533, 7.142311, 4.577824], [2.951066, 7.166263, 7.619167], [2.955484, 7.105416, 10.70374], [0.230754, 1.878139, 12.125428], [0.219609, 1.947213, 15.068608], [0.21791, 1.886895, 17.994544], [2.761565, 2.071446, 12.156929], [2.767901, 2.10406, 15.068608], [2.761989, 2.085848, 17.991919], [2.740673, 1.900926, 0.045615], [0.139144, 6.025995, 12.12757], [0.113729, 6.00762, 15.068608], [0.148423, 6.042821, 17.98004], [2.871922, 5.972483, 12.064926], [2.891856, 5.959796, 15.068608], [2.893516, 5.98091, 18.025933], [2.896693, 6.172714, 0.109179], [0.238918, 9.881729, 12.141078], [0.237683, 9.863355, 15.068608], [0.238964, 9.875668, 17.993697], [2.773275, 10.086823, 12.125206], [2.785975, 10.020202, 15.068608], [2.774337, 10.02866, 18.013478], [2.773215, 10.084194, 0.05039], [1.515831, 12.003077, 10.591204], [1.502777, 11.952672, 13.598097], [1.508648, 11.943503, 16.530947], [1.498214, 11.970531, 19.529147], [1.616455, 3.881264, 13.612443], [1.620891, 3.879647, 16.530947], [1.551969, 3.827979, 19.348727], [4.236436, 3.979817, 10.859264], [4.166119, 4.057113, 13.630619], [4.169183, 4.036494, 16.530947], [4.281781, 4.026311, 19.268536], [-1.171297, 7.919201, 13.637395], [-1.163599, 7.930921, 16.530947], [-1.124557, 7.93637, 19.443749], [1.486584, 8.139762, 10.778249], [1.387553, 8.089523, 13.614781], [1.384693, 8.087768, 16.530947], [1.388101, 8.119778, 19.467585], [1.501916, 0.008893, 13.596582], [1.496937, 0.023912, 16.530947], [1.486416, -0.019033, 19.480687], [2.964535, 4.042331, 12.203443], [2.983996, 4.071575, 15.068608], [2.979705, 4.058034, 17.943186], [0.025292, 7.930129, 12.203185], [0.021588, 7.89584, 15.068608], [0.036089, 7.91971, 17.975608], [0.051595, 7.940098, -0.019856], [1.365667, 1.821625, 10.62701], [1.404386, 1.88236, 13.595319], [1.404796, 1.912132, 16.530947], [1.351139, 1.841053, 19.48256], [1.603514, 10.07819, 13.598105], [1.600788, 10.055283, 16.530947], [1.596333, 10.09624, 19.489236], [4.350264, 1.068407, 12.111375], [4.358552, 1.081801, 15.068608], [4.342373, 1.062264, 18.018195], [-1.34627, 10.896095, 12.11085], [-1.352967, 10.885615, 15.068608], [-1.359558, 10.884088, 17.996156], [-1.346172, 10.890794, 0.064393], [0.041318, 4.867729, 10.7029], [0.029329, 4.915361, 13.598401], [0.03024, 4.901907, 16.530947], [0.066806, 4.968684, 19.455691], [2.971467, 7.04256, 13.580725], [2.975344, 7.065508, 16.530947], [2.992693, 7.133921, 19.466753]]}}, "run_times": ["r²SCAN relaxation of a strained layer in the DFT code, 2 runs (20 atoms): 26 to 41 s each on 16 vCPUs (Intel Xeon).", "r²SCAN bands and permittivity of a strained layer in the DFT code, 2 runs (20 atoms): 60 to 83 s each on 16 vCPUs (AMD EPYC, Intel Xeon).", "r²SCAN, HSE06, dielectric-dependent hybrid and spin–orbit levels of a strained layer in the DFT code, 2 runs (20 atoms): 43 to 93 s each on 16 vCPUs (AMD EPYC, Intel Xeon).", "r²SCAN relaxation of the superlattice (140 atoms): 148 s on 16 vCPUs (AMD EPYC)."]}